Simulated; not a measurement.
{"formula": "Sr3B2S6", "space_group": "C2/c", "property": "Seebeck coefficient against doping and temperature", "of": {"carriers": "electrons"}, "method": {"name": "Boltzmann equation at a constant relaxation time, on r²SCAN's bands with spin–orbit coupling", "program": "The DFT code and BoltzTraP2 26.3.1", "known_error": "In our only tests with gaps over 1 eV in r²SCAN, on three oxides and TiCoSb, whose gaps reach 2.2 eV, it fell short of all 14 measured coefficients, typically by a third. Our checks add no k-points between the lines that a note describes, so a value can occasionally be off by several times what they show, above all where many bands cross near an edge, as in a supercell."}, "notes": ["Each mass is that of one parabolic band with as many electrons and the same conductivity or Seebeck coefficient.", "The values without an axis are for grains of all orientations side by side. In so low a symmetry the axes are the conductivity's principal ones, which are found anew at each doping and temperature.", "While one sign of carrier conducts, the coefficient depends on how the relaxation time changes with energy, and not on its length. The second set of values has scattering in proportion to the density of states, which in doped crystals missed measurements by more, nearly always falling short, and sometimes had the wrong sign.", "The highest power factor is sought among the dopings of 10¹⁷ to 10²¹ per cm³ that give the coefficient the carriers' own sign, and leave the Fermi level within 0.5 eV of the gap.", "Doping only moves the Fermi level in the static crystal's bands, which is crude at 10²¹ per cm³. Phonon drag and polarons are left out, and whether the crystal can be so doped or so heated isn't calculated.", "The remaining notes are on the crystal's structure and ground state.", "The gap in r²SCAN is typically 20 to 30% too narrow, by our tests."], "structure": {"cell": {"a": 10.241, "b": 6.646, "c": 15.512, "beta": 102.3}, "sites": [["Sr", "4e", 0, 0.0192, 0.25], ["Sr", "8f", 0.1628, 0.4862, 0.5868], ["B", "8f", 0.1386, 0.3967, 0.8649], ["S", "8f", 0.0744, 0.2027, 0.9294], ["S", "8f", 0.111, 0.3416, 0.3923], ["S", "8f", 0.2218, 0.3069, 0.7801]], "relaxed_in": "r²SCAN", "starting_structure": "a measured one from the Crystallography Open Database"}, "values": {"net_doping_per_cm3": [1e+18, 1e+19, 1e+20, 1e+21], "seebeck_coefficient_microvolt_per_K": {"300 K": [-637, -439, -248, -82], "600 K": [-714, -515, -318, -125], "900 K": [-748, -550, -352, -155]}, "seebeck_coefficient_with_scattering_by_density_of_states_microvolt_per_K": {"300 K": [-577, -380, -195, -64], "600 K": [-676, -478, -283, -103], "900 K": [-722, -524, -327, -138]}, "seebeck_coefficient_by_axis_microvolt_per_K": {"best conducting": {"300 K": [-617, -420, -228, -91], "600 K": [-728, -530, -331, -131], "900 K": [-753, -554, -356, -153]}, "second": {"300 K": [-665, -467, -273, -67], "600 K": [-694, -496, -299, -109], "900 K": [-734, -536, -338, -146]}, "third": {"300 K": [-625, -427, -239, -98], "600 K": [-727, -528, -333, -151], "900 K": [-781, -583, -386, -194]}}, "conductivity_over_relaxation_time_1e18_per_ohm_m_s": {"300 K": [0.015, 0.15, 1.5, 13], "600 K": [0.013, 0.13, 1.2, 11], "900 K": [0.011, 0.11, 1.1, 9.5]}, "conductivity_over_relaxation_time_by_axis_1e18_per_ohm_m_s": {"best conducting": {"300 K": [0.023, 0.23, 2.2, 19], "600 K": [0.018, 0.18, 1.8, 17], "900 K": [0.016, 0.16, 1.6, 15]}, "second": {"300 K": [0.018, 0.18, 1.8, 16], "600 K": [0.017, 0.16, 1.6, 13], "900 K": [0.013, 0.13, 1.3, 11]}, "third": {"300 K": [0.0044, 0.044, 0.41, 3.5], "600 K": [0.0036, 0.036, 0.36, 3.4], "900 K": [0.0035, 0.035, 0.34, 3.3]}}, "fermi_level_above_the_conduction_band_bottom_eV": {"300 K": [-0.13, -0.07, 0.0, 0.1], "600 K": [-0.31, -0.19, -0.07, 0.08], "900 K": [-0.52, -0.34, -0.16, 0.05]}, "conductivity_mass_in_electron_masses": {"300 K": [1.8, 1.8, 1.9, 2.2], "600 K": [2.2, 2.2, 2.3, 2.5], "900 K": [2.6, 2.6, 2.6, 3.0]}, "seebeck_mass_in_electron_masses": {"300 K": [3.0, 3.0, 3.1, 2.9], "600 K": [2.7, 2.7, 2.7, 2.4], "900 K": [2.4, 2.4, 2.4, 2.1]}, "highest_power_factor_over_relaxation_time_1e10_W_per_m_K2_s": {"300 K": 12, "600 K": 20, "900 K": 24}, "doping_at_that_power_factor_per_cm3": {"300 K": 4e+20, "600 K": 5e+20, "900 K": 7e+20}, "seebeck_coefficient_at_that_power_factor_microvolt_per_K": {"300 K": -148, "600 K": -179, "900 K": -188}, "gap_of_these_bands_eV": 2.66}, "ground_state": {"method": "r²SCAN", "program": "dft", "energy_above_hull_meV_per_atom": 0, "magnetic_order": "none"}, "notes_on_the_results": {"notes": ["The bands have a gap of 2.66 eV, against a gap of 2.66 eV without spin–orbit coupling.", "The sums count the calculated bands' states within 1.2 eV of the band edges, with BoltzTraP2's limit on the Fermi function's argument (fd._FD_XMAX) set to 60. For the second set, our script finds the mean squared velocity at each energy in bins of 0.005 meV, on up to eight randomly shifted k-meshes.", "BoltzTraP2 interpolated the bands from 1,073 k-points that symmetry leaves distinct, and misses further points near the edges by about 1 meV. The crystal's lattice planes lie up to 15.2 Å apart, so each k-point near a band edge was put on a line of 16 across the zone, at right angles to those planes. As a check, the sums were repeated with lines of half as many, and with a Fourier series that is smoother from one line to the next, each time with other random shifts. That changes the given tables of Seebeck coefficients and conductivities by 3% or less, with a coefficient's size taken as at least 86 μV/K and at most 500."]}, "run_times": {"this_property": ["r²SCAN+SOC single point with band energies, 7 runs (22 atoms, 24 k-points): from 33 s (bands at 25 k-points) to 8.8 min (bands at 204 k-points) on 16 vCPUs, summing to 31 min.", "BoltzTraP2, band interpolation and Boltzmann transport, 3 runs (22 atoms, 16 bands): from 19 s (541 irreducible k-points) to 43 s (1,073 irreducible k-points) on 4 vCPUs (Intel Xeon), summing to 1.7 min.", "Together these used 8.2 vCPU-hours."]}}